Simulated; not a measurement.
{"formula": "PtZnSb", "space_group": "F-43m", "property": "relaxed structure and formation energy", "method": {"name": "r²SCAN", "program": "our DFT code", "known_error": "On compounds other than oxides and halides in our tests, it missed measured formation enthalpies by 0.06 eV per atom and volumes by 1.6% on average. Its competing phases and elements may have used any of our builds. Put on one zero, their energies agreed within 0.13 meV per atom in nine of ten, but about one magnetic run in fifty ended in another state."}, "notes": ["A learned potential took the relaxation's first steps, and DFT finished it. No distortion of lower symmetry was looked for, except any that an order of spins or orbitals brings, so the crystal may be unstable against one.", "The values with spin–orbit coupling rest on a further run, with no atom moved. All the others leave it out. In our tests on six compounds, our DFT code and VASP differed by 0.01 eV per atom on average in the coupling's effect on the formation energy.", "The hull is built from a list of measured and predicted phases of these elements, in the same method. Most of those were relaxed by a learned potential and then loosely by DFT, which in a few left the potential's cell as it was.", "In our tests the cohesive energies of 22 transition metals missed by 0.4 eV per atom on average, and a compound carries its elements' errors in proportion.", "The states at the Fermi level are averaged over about 0.1 eV.", "The formation energy is relative to fcc Pt, hcp Zn and rhombohedral Sb.", "Our list of phases has no other structure of this formula, so none was compared."], "structure": {"cell": {"a": 6.193}, "sites": [["Pt", "4a", 0, 0, 0], ["Zn", "4c", 0.25, 0.25, 0.25], ["Sb", "4d", 0.75, 0.75, 0.75]], "relaxed_in": "r²SCAN", "before_relaxation": {"source": "a calculated one from the Alexandria database", "space_group": "F-43m", "cell": {"a": 6.25}, "sites": [["Pt", "4a", 0, 0, 0], ["Zn", "4c", 0.25, 0.25, 0.25], ["Sb", "4d", 0.75, 0.75, 0.75]]}}, "values": {"formation_energy_eV_per_atom": -0.466, "energy_above_hull_meV_per_atom": 55, "cohesive_energy_eV_per_atom": 3.7, "band_gap_eV": 0.0, "states_at_fermi_level_per_eV_per_atom": 0.33, "unenhanced_sommerfeld_coefficient_mJ_per_K2_per_mol_of_atoms": 0.77, "density_g_per_cm3": 10.69, "volume_Å3_per_atom": 19.79, "magnetic_order": "none", "formation_energy_with_spin_orbit_eV_per_atom": -0.446, "band_gap_with_spin_orbit_eV": 0.0, "states_at_fermi_level_with_spin_orbit_per_eV_per_atom": 0.31, "dimensions_of_bonding": 3, "is_polar": false, "nearest_neighbours_Å": {"Pt–Sb": 2.68, "Pt–Zn": 2.68}, "neighbours": {"Pt": "4 Sb at 2.68 Å and 4 Zn at 2.68 Å", "Zn": "4 Pt at 2.68 Å and 6 Sb at 3.10 Å", "Sb": "4 Pt at 2.68 Å and 6 Zn at 3.10 Å"}, "lowest_mixture_of_other_formulas": [{"formula": "PtSb2", "space_group": "Pa-3", "share_of_atoms": 0.5, "formation_energy_eV_per_atom": -0.53, "structure_is_from": "the Materials Project"}, {"formula": "PtZn2", "space_group": "Cmcm", "share_of_atoms": 0.5, "formation_energy_eV_per_atom": -0.512, "structure_is_from": "Alexandria"}], "energy_above_that_mixture_meV_per_atom": 55}, "notes_on_the_results": {"notes": ["The relaxed crystal is itself among the listed phases, one built by analogy with a form of MgPtSb.", "No lower state came from starting with parallel spins."]}, "run_times": {"relaxation_and_ground_state": ["The learned potential PET-MAD, first guess at the structure, which DFT may not use (3 atoms): 13 s on 4 vCPUs (AMD EPYC).", "Our DFT code, r²SCAN single point, 4 runs (3 atoms): from 5 s (6×6×6 k-mesh, spin-polarised) to 5 s (8×8×8 k-mesh, spin-polarised, light settings) on 4 vCPUs (AMD EPYC), summing to 20 s.", "Our DFT code, r²SCAN relaxation, 2 runs (3 atoms, 4 steps): 11 s (15×15×15 k-mesh) and 12 s (9×9×9 k-mesh) on 4 vCPUs (AMD EPYC).", "Our DFT code, r²SCAN single point with band energies (3 atoms, 9×9×9 k-mesh, bands at 132 k-points): 9 s on 4 vCPUs (AMD EPYC).", "Our DFT code, r²SCAN single point with density of states (3 atoms, 13×13×13 k-mesh): 9 s on 4 vCPUs (AMD EPYC).", "Our DFT code, r²SCAN+SOC single point with density of states (3 atoms, 13×13×13 k-mesh): 36 s on 4 vCPUs (AMD EPYC).", "Together these used 7.3 vCPU-minutes."]}}